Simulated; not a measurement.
{"formula": "Mg3ZnGa", "space_group": "P1", "property": "plasma frequency and Fermi velocity", "method": {"name": "r²SCAN", "program": "The DFT code and BoltzTraP2 26.3.1", "known_error": "In our tests on 28 metals, its plasma frequencies missed the measured ones by 13% in the median and were mostly too high, most of all in the magnets Fe and FeSn, at 1.7 and 2.6 times the measured."}, "notes": ["BoltzTraP2 interpolated the bands from 13302 irreducible k-points. The sums over the Fermi surface are at 300 K, without spin–orbit coupling. The plasma frequency is Drude's, unscreened. All electrons are taken to have one mean free path λ, which isn't calculated. Correlations that make electrons heavier are left out."], "structure": {"cell": {"a": 4.904, "b": 5.996, "c": 7.069, "alpha": 89.56, "beta": 110.65, "gamma": 96.13}, "sites": [["Mg", "1a", 0, 0, 0], ["Mg", "1a", 0.1293, 0.5237, 0.0571], ["Mg", "1a", 0.3684, 0.8362, 0.4251], ["Mg", "1a", 0.5057, 0.5784, 0.8059], ["Mg", "1a", 0.6311, 0.2276, 0.179], ["Mg", "1a", 0.8571, 0.2798, 0.63], ["Zn", "1a", 0.3986, 0.0868, 0.7756], ["Zn", "1a", 0.7429, 0.7177, 0.2321], ["Ga", "1a", 0.2454, 0.2963, 0.4122], ["Ga", "1a", 0.9611, 0.7679, 0.6399]], "relaxed_in": "r²SCAN", "starting_structure": "a calculated one from the Alexandria database"}, "values": {"plasma_frequency_eV": 5.36, "rms_fermi_velocity_1e5_m_per_s": 7.98, "resistivity_times_mean_free_path_1e-16_ohm_m2": 14.7, "lowest_plasma_frequency_eV": 4.35, "highest_plasma_frequency_eV": 6.3, "resistivity_times_mean_free_path_along_best_axis_1e-16_ohm_m2": 11.6, "resistivity_times_mean_free_path_along_worst_axis_1e-16_ohm_m2": 20.0}, "ground_state": {"method": "r²SCAN", "program": "dft", "energy_above_hull_meV_per_atom": 101, "magnetic_order": "none"}, "notes_on_the_results": {"notes": ["The plasma frequency is 6.30 eV at 14° from b, 5.25 at 22° from [10−1] and 4.35 at 13° from [101], with a root mean square of 5.36. On their own k-mesh, these sums have 0.33 states per eV and atom at the Fermi level.", "The resistivity times λ is 11.6 × 10⁻¹⁶ Ω m² at 17° from b, 14.9 at 23° from [11−1] and 20.0 at 15° from [101], with a harmonic mean of 14.7."]}, "run_times": {"this_property": ["r²SCAN single point with band energies, 14 runs (10 atoms, 240 k-points): from 19 s (bands at 320 k-points) to 2.1 min (bands at 2,661 k-points) on 16 vCPUs, summing to 18 min.", "BoltzTraP2, band interpolation and Boltzmann transport, 3 runs (10 atoms): from 6 s (5 bands, 242 irreducible k-points) to 14 s (6 bands, 1,585 irreducible k-points) on 4 vCPUs (AMD EPYC), summing to 31 s.", "BoltzTraP2, band interpolation and Boltzmann transport, 2 runs (10 atoms, 6 bands): 51 s (4,862 irreducible k-points) and 6.5 min (13,302 irreducible k-points) on 32 vCPUs (AMD EPYC).", "Together these used 8.7 vCPU-hours."]}}